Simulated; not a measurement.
{"material": "amorphous SiO₂/largely crystalline HfO₂ with an oxide layer of 75% Nb and 25% Y", "family": "dipole layers between amorphous silica and largely crystalline hafnia", "design": {"dopant": "Y", "codopant": "Nb", "share": 75}, "added_cations_1e14_per_cm2": {"Nb": 5.44, "Y": 1.81}, "method": "Learned potentials made this structure. NEP89 quenched the two films, and PET-MAD relaxed them, and then, with every mass set to 25 u, melted the middle of the stack at 5000 K, held it at 3200 K for 4.5 ps, cooled it to 1400 K in 9 ps and then to 100 K, and relaxed it. r²SCAN at 500 eV (PAW, Γ point, dipole correction) then relaxed it for up to 12 steps, towards 0.12 eV/Å. Atoms tagged 0 stayed where the potentials put them, and those tagged 2 moved as one body. The undoped stacks' and crystalline oxides' values were calculated beforehand in the DFT code, with the same PAW files. A threshold shift is the vacuum step of a blank, which is the same stack with a layer of HfO₂, less this stack's.", "check_against_measurements": "This method missed its check: for six elements, differences between mean shifts were 0.32 V off, where 0.25 was allowed and predicting no change gives 0.44. That supports a large change's direction, and not its size. The other quantities are unchecked. No measured shift was compared for Nb. Measured with Y alone, in other stacks: −0.14 V for 0.1 nm of its oxide, and −0.22 V for 0.7 nm (Zheng et al., IEEE Transactions on Electron Devices, 2022).", "limits": "There is no silicon channel, gate metal or fixed charge, and the layer was put at the interface by hand. The potentials have no explicit long-range electrostatics. PET-MAD's energies favour large dipoles more than r²SCAN's do, so it probably exaggerates differences between layers. The slab's free faces can set its gap. The melt's height is fixed by an assumed volume for each oxide, which the added thickness mostly repeats.", "note": "This is one small glass. Its step scatters from glass to glass by 0.6 to 1.2 V, depending on the layer, so only the mean of many is a prediction. A state's shares are as the DFT code divides it among the atoms, and another division would give other shares.", "zero_of_the_shifts": "The blank only adds HfO₂ to HfO₂, which should shift nothing, yet its vacuum step lies 0.26 ± 0.05 V from that of the stack with no layer, for an unknown cause. So the zero of these shifts is unsure by about that much, and those from the blank were mostly more negative than the measured ones. This layer's mean shift is negative from the blank and positive from the stack with no layer, so the calculation doesn't show which way it moves a threshold.", "threshold_shift_of_all_cells_V": {"mean": -0.268, "standard_error": 0.062, "cells": 126, "mean_from_the_stack_with_no_layer": 0.007}, "r2SCAN": {"vacuum_step_hafnia_less_silica_eV": -1.931, "slab_gap_eV": 3.051, "highest_filled_state_shares": {"O": 0.95, "Si": 0.02, "Hf": 0.01, "Nb": 0.01, "Y": 0.01}, "lowest_empty_state_shares": {"O": 0.33, "Si": 0.0, "Hf": 0.05, "Nb": 0.61, "Y": 0.01}, "threshold_shift_V": 0.036, "largest_force_left_eV_per_angstrom": 0.108, "dopants": {"Nb": {"effective_coordination_number": 5.22, "oxygen_bond_angstrom": 1.959, "share_of_its_oxygens_on_Si": 0.34, "share_of_its_oxygens_on_Hf": 0.52}, "Y": {"effective_coordination_number": 6.24, "oxygen_bond_angstrom": 2.309, "share_of_its_oxygens_on_Si": 0.25, "share_of_its_oxygens_on_Hf": 0.5}}, "Si_O_Si_bridges": 40, "oxygens_on_one_Si": 16, "O_O_bonds": 0}, "structure_from_the_learned_potentials": {"cell_angstrom": [10.5, 10.5, 30.0], "elements": "O O O O Si Si O Si Si Si Si O O Si O O O O Si O O O Si O O O Si Si O Si Si Si Si O O O O Si O O O Si O Si O O O O Si O O O O O O Si Si O Si O O O O O Si O O O O Si O O Hf O O O O O O O O O O O O O O Hf O Hf O Hf O O Hf O O O O O Hf Hf O Hf O O O O O Hf O Hf Hf Hf O Hf O Hf O Hf O O O O O O Hf Hf Hf O Hf O O O Hf Hf Hf O O O O Hf Hf O O O O O O O O O Nb Nb Nb O O O O O Nb O Nb O O Y Nb Y O O", "tags": "11100110101111110100100100100100010101110111101110000011010011101010010111211112112221122211221212112121222222211222121212121112221211212112111211111111111111111111111111", "positions_angstrom": [[1.635, 1.628, 15.672], [0.033, 8.963, 15.184], [7.434, 8.693, 11.062], [1.158, 9.436, 7.479], [10.282, 9.322, 8.285], [7.386, 3.537, 13.969], [1.547, 5.826, 11.197], [3.871, 9.848, 6.793], [1.84, 1.82, 11.591], [7.702, 5.45, 6.744], [3.862, 0.213, 9.721], [1.899, 4.093, 15.061], [2.537, 8.106, 12.248], [7.366, 7.197, 11.83], [2.143, 10.24, 13.836], [5.6, 8.408, 15.642], [6.388, 6.367, 6.545], [8.549, 0.59, 11.172], [8.786, 3.986, 9.138], [4.925, 8.612, 6.623], [10.216, 4.568, 9.637], [4.45, 1.598, 9.114], [5.206, 7.167, 7.306], [4.903, 9.828, 10.618], [5.641, 7.363, 8.871], [8.546, 9.056, 5.705], [5.331, 2.041, 15.688], [4.771, 2.083, 7.601], [7.656, 3.997, 6.01], [2.442, 2.592, 14.656], [1.164, 9.407, 5.867], [3.706, 4.853, 8.201], [9.131, 0.048, 6.108], [4.934, 4.843, 9.28], [3.899, 6.18, 7.266], [8.003, 3.221, 10.347], [9.299, 10.493, 7.738], [7.822, 2.057, 11.456], [4.121, 6.634, 10.901], [6.635, 2.384, 14.817], [9.624, 7.906, 7.824], [10.0, 10.301, 11.292], [4.012, 2.666, 15.014], [3.037, 8.98, 13.51], [10.413, 9.563, 9.884], [0.422, 7.996, 5.459], [1.692, 3.169, 10.695], [6.773, 6.088, 10.814], [5.392, 6.222, 10.006], [3.931, 3.467, 7.369], [6.352, 2.299, 7.469], [4.395, 0.877, 6.558], [0.125, 0.099, 5.401], [2.744, 9.601, 5.608], [0.492, 10.0, 17.599], [1.271, 4.621, 10.13], [9.46, 7.758, 6.189], [8.832, 6.788, 12.364], [7.792, 2.586, 6.815], [8.871, 6.288, 5.969], [8.26, 2.738, 12.849], [6.333, 1.358, 11.585], [6.312, 7.566, 12.982], [8.246, 1.367, 5.826], [5.659, 9.718, 14.701], [8.867, 2.793, 8.027], [2.285, 2.344, 13.058], [2.251, 5.004, 8.9], [7.91, 5.144, 8.35], [2.851, 6.541, 11.876], [3.472, 9.816, 8.381], [9.975, 9.229, 12.49], [1.522, 10.158, 15.792], [2.951, 9.457, 17.044], [1.466, 9.516, 24.596], [10.102, 5.87, 16.82], [6.921, 10.097, 13.745], [8.529, 7.707, 19.059], [2.912, 0.818, 19.026], [6.709, 6.017, 24.598], [3.217, 5.773, 13.244], [0.409, 9.684, 20.396], [1.781, 7.765, 22.779], [9.524, 9.52, 24.546], [9.52, 6.025, 24.553], [5.156, 0.424, 15.621], [2.274, 6.45, 16.906], [5.561, 0.768, 24.167], [4.311, 4.275, 22.586], [8.153, 6.021, 23.077], [3.142, 9.428, 20.842], [4.58, 7.757, 20.497], [4.311, 0.768, 22.581], [7.036, 4.27, 22.783], [3.968, 7.724, 16.784], [7.035, 0.769, 22.782], [8.347, 6.093, 20.995], [4.267, 6.028, 24.544], [0.462, 5.982, 20.69], [8.51, 2.622, 20.923], [5.565, 4.269, 24.17], [4.517, 0.591, 20.408], [7.035, 7.77, 22.785], [1.926, 5.972, 19.132], [1.784, 0.768, 22.779], [9.563, 0.769, 22.592], [9.523, 2.519, 24.548], [6.71, 9.52, 24.599], [1.781, 4.272, 22.773], [2.899, 9.517, 23.063], [4.268, 9.52, 24.536], [9.591, 0.781, 20.534], [1.914, 9.424, 18.94], [0.318, 0.767, 24.174], [9.562, 4.272, 22.594], [5.56, 7.769, 24.171], [8.403, 9.462, 20.906], [0.319, 4.268, 24.174], [5.985, 7.674, 18.848], [0.316, 7.766, 24.177], [8.794, 4.98, 18.951], [1.465, 6.014, 24.597], [5.741, 6.054, 20.76], [1.466, 2.521, 24.59], [3.412, 4.287, 18.941], [5.708, 9.435, 20.725], [6.849, 2.295, 18.664], [2.901, 6.019, 23.065], [8.151, 9.519, 23.075], [4.268, 2.52, 24.535], [9.872, 4.211, 20.43], [6.709, 2.519, 24.594], [0.745, 7.664, 18.868], [3.158, 2.627, 20.955], [8.153, 2.519, 23.073], [9.91, 7.778, 20.517], [2.9, 2.521, 23.061], [5.791, 0.364, 18.752], [8.23, 0.73, 19.091], [9.563, 7.766, 22.593], [3.163, 6.038, 20.857], [2.159, 2.683, 19.258], [4.712, 4.235, 20.49], [4.31, 7.768, 22.583], [8.389, 4.345, 15.006], [4.608, 9.546, 13.365], [2.769, 0.731, 10.805], [8.53, 7.42, 14.981], [6.402, 4.673, 13.47], [0.868, 4.245, 18.883], [2.943, 8.072, 14.887], [5.599, 2.345, 20.406], [2.426, 5.865, 15.011], [8.703, 4.718, 16.864], [7.186, 6.079, 19.352], [3.362, 7.71, 18.84], [6.345, 4.328, 19.163], [7.691, 9.331, 17.365], [4.354, 6.026, 15.651], [0.779, 6.561, 14.143], [9.873, 7.731, 13.742], [8.411, 2.954, 17.548], [6.32, 9.956, 11.895], [7.257, 5.922, 17.147], [5.542, 2.517, 17.199], [6.444, 6.354, 14.807], [7.182, 9.509, 19.079], [9.542, 8.108, 17.002], [0.47, 2.26, 20.284], [0.425, 1.066, 11.663]]}, "structure_after_r2SCAN": {"cell_angstrom": [10.5, 10.5, 30.0], "elements": "O O O O Si Si O Si Si Si Si O O Si O O O O Si O O O Si O O O Si Si O Si Si Si Si O O O O Si O O O Si O Si O O O O Si O O O O O O Si Si O Si O O O O O Si O O O O Si O O Hf O O O O O O O O O O O O O O Hf O Hf O Hf O O Hf O O O O O Hf Hf O Hf O O O O O Hf O Hf Hf Hf O Hf O Hf O Hf O O O O O O Hf Hf Hf O Hf O O O Hf Hf Hf O O O O Hf Hf O O O O O O O O O Nb Nb Nb O O O O O Nb O Nb O O Y Nb Y O O", "tags": "11100110101111110100100100100100010101110111101110000011010011101010010111211112112221122211221212112121222222211222121212121112221211212112111211111111111111111111111111", "positions_angstrom": [[1.592, 1.749, 15.596], [-0.048, 9.031, 15.092], [7.477, 8.725, 10.942], [1.158, 9.436, 7.479], [10.282, 9.322, 8.285], [7.304, 3.634, 13.895], [1.571, 5.785, 11.217], [3.871, 9.848, 6.793], [1.796, 1.813, 11.523], [7.702, 5.45, 6.744], [3.862, 0.215, 9.713], [1.841, 4.2, 14.959], [2.522, 8.144, 12.175], [7.367, 7.254, 11.716], [2.071, 10.295, 13.733], [5.503, 8.51, 15.554], [6.388, 6.367, 6.545], [8.458, 0.589, 11.207], [8.786, 3.986, 9.138], [4.925, 8.612, 6.623], [10.209, 4.573, 9.646], [4.45, 1.598, 9.114], [5.206, 7.167, 7.306], [4.938, 9.847, 10.583], [5.641, 7.363, 8.871], [8.546, 9.056, 5.705], [5.249, 2.155, 15.576], [4.771, 2.083, 7.601], [7.656, 3.997, 6.01], [2.377, 2.702, 14.556], [1.164, 9.407, 5.867], [3.706, 4.853, 8.201], [9.131, 0.048, 6.108], [4.937, 4.835, 9.272], [3.899, 6.18, 7.266], [7.986, 3.218, 10.328], [9.299, 10.493, 7.738], [7.758, 2.092, 11.458], [4.123, 6.628, 10.881], [6.583, 2.471, 14.75], [9.624, 7.906, 7.824], [9.94, 10.322, 11.26], [3.956, 2.766, 14.847], [2.996, 9.044, 13.435], [10.375, 9.564, 9.882], [0.422, 7.996, 5.459], [1.69, 3.136, 10.596], [6.783, 6.082, 10.778], [5.391, 6.215, 9.991], [3.931, 3.467, 7.369], [6.352, 2.299, 7.469], [4.395, 0.877, 6.558], [0.125, 0.099, 5.401], [2.744, 9.601, 5.608], [0.305, 10.211, 17.433], [1.27, 4.614, 10.118], [9.46, 7.758, 6.189], [8.798, 6.818, 12.313], [7.792, 2.586, 6.815], [8.871, 6.288, 5.969], [8.222, 2.815, 12.823], [6.272, 1.412, 11.594], [6.281, 7.698, 12.824], [8.246, 1.367, 5.826], [5.59, 9.831, 14.637], [8.867, 2.793, 8.027], [2.19, 2.391, 12.98], [2.251, 5.004, 8.9], [7.91, 5.144, 8.35], [2.854, 6.57, 11.853], [3.472, 9.816, 8.381], [9.928, 9.259, 12.459], [1.417, 10.278, 15.668], [2.8, 9.577, 16.943], [1.166, 9.725, 24.42], [9.949, 6.066, 16.791], [6.892, 10.149, 13.718], [8.212, 7.915, 18.887], [2.663, 1.004, 18.867], [6.409, 6.227, 24.423], [3.269, 5.881, 13.251], [0.119, 9.866, 20.229], [1.481, 7.974, 22.603], [9.224, 9.73, 24.37], [9.22, 6.234, 24.378], [5.075, 0.538, 15.552], [2.15, 6.582, 16.836], [5.261, 0.977, 23.992], [4.011, 4.484, 22.41], [7.853, 6.23, 22.901], [2.861, 9.647, 20.696], [4.289, 7.959, 20.34], [4.011, 0.977, 22.405], [6.736, 4.479, 22.607], [3.91, 7.858, 16.771], [6.736, 0.978, 22.607], [8.019, 6.362, 20.828], [3.967, 6.237, 24.368], [0.155, 6.173, 20.523], [8.203, 2.818, 20.723], [5.265, 4.478, 23.995], [4.252, 0.799, 20.24], [6.735, 7.979, 22.61], [1.631, 6.158, 18.946], [1.484, 0.977, 22.603], [9.263, 0.978, 22.417], [9.223, 2.728, 24.372], [6.41, 9.729, 24.423], [1.481, 4.481, 22.597], [2.599, 9.726, 22.887], [3.968, 9.73, 24.36], [9.338, 0.964, 20.366], [1.67, 9.599, 18.797], [0.018, 0.976, 23.998], [9.262, 4.481, 22.418], [5.26, 7.978, 23.996], [8.1, 9.668, 20.721], [0.019, 4.477, 23.999], [5.619, 7.859, 18.557], [0.016, 7.976, 24.001], [8.528, 5.206, 18.844], [1.165, 6.223, 24.421], [5.456, 6.279, 20.565], [1.166, 2.73, 24.414], [3.136, 4.467, 18.755], [5.431, 9.613, 20.526], [6.65, 2.516, 18.573], [2.601, 6.228, 22.89], [7.851, 9.729, 22.899], [3.968, 2.729, 24.359], [9.617, 4.374, 20.266], [6.41, 2.728, 24.419], [0.448, 7.866, 18.703], [2.854, 2.843, 20.776], [7.853, 2.728, 22.898], [9.607, 7.954, 20.347], [2.6, 2.73, 22.885], [5.55, 0.595, 18.608], [8.004, 0.912, 18.903], [9.263, 7.975, 22.417], [2.874, 6.205, 20.698], [1.888, 2.859, 19.063], [4.41, 4.448, 20.313], [4.01, 7.977, 22.407], [8.28, 4.491, 14.919], [4.557, 9.64, 13.3], [2.747, 0.703, 10.792], [8.42, 7.506, 14.892], [6.298, 4.742, 13.378], [0.588, 4.419, 18.738], [2.909, 8.146, 14.816], [5.312, 2.56, 20.262], [2.385, 5.98, 14.97], [8.555, 4.906, 16.771], [6.892, 6.287, 19.163], [3.044, 7.895, 18.754], [6.061, 4.54, 19.001], [7.469, 9.556, 17.189], [4.288, 6.141, 15.694], [0.749, 6.626, 14.089], [9.812, 7.766, 13.688], [8.245, 3.168, 17.493], [6.358, 9.978, 11.839], [7.074, 6.092, 17.007], [5.406, 2.71, 17.065], [6.301, 6.456, 14.68], [6.928, 9.729, 18.889], [9.34, 8.313, 16.864], [0.196, 2.435, 20.114], [0.355, 1.104, 11.575]]}, "run_times": ["melt and quench of 2 cells with the learned potential PET-MAD, 64 runs (170 atoms): 3,307 to 7,091 s each on 4 vCPUs (AMD EPYC, Intel Xeon).", "r²SCAN relaxation, 127 runs (170 atoms): 112 to 1,051 s each on 16 vCPUs (AMD EPYC, Intel Xeon).", "HSE06 single point, 4 runs (170 atoms): 429 to 949 s each on 16 vCPUs (AMD EPYC, Intel Xeon)."]}